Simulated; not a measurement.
{"formula": "La2IrAu3Al4", "space_group": "P-4m2", "property": "orbital make-up of the electronic states", "method": {"name": "r²SCAN, with Löwdin's projections of the states", "program": "our DFT code", "known_error": "In our tests on 61 crystals, our DFT code and VASP agreed within 0.05 eV on a centre and 1 point on a share nine times in ten, but another choice of orbitals often changes a share by 10 to 60% of itself, and typically moves a centre by 0.1 eV, or by 0.3 for an early metal's d and 0.7 for a metal's p."}, "notes": ["Our DFT code projects the states on free atoms' orbitals, made orthogonal by Löwdin's method, and our own script averages over energy, so counts and shares are approximate.", "A shell's centre is the mean energy of the middle 80% of its filled states, over all its element's atoms, and its marks are the means around their 10% and 90% points. Its count includes its share of the bonds, so a formally empty shell has one too.", "Energies are from the Fermi level, and states are counted down to −12 eV, or −17 for La 5d and Al 3p. A shell may have gaps between its marks, so its centre is a mean and needn't be a level. Weight in a distant band can pull a mark far out, and the centre too.", "Densities of states are of both spins, and are converged to about 5%, except beside narrow peaks and in dips. Those at the Fermi level are averaged over about 0.1 eV, so beside a steep edge they take in its tail.", "The rest of the states lies in shells that aren't named, such as most elements' outer s, or in no orbital, as between the atoms. Most metals' empty p shells aren't projected on, so their neighbours' counts and shares take in part of that weight.", "The d shell of La is wide enough to take in part of the neighbours' states, so its weight in the filled states and at the Fermi level can be too high.", "The f shell of La is empty in the free atom, so its count is mixed in from other states, and its weight in the filled states and at the Fermi level depends much on the projection.", "These states are calculated without spin–orbit coupling, which would split Au 5d and Ir 5d."], "values": {"filled_shells": {"La 5d": {"electrons_per_atom": 2.2, "centre_eV": -2.46, "lower_mark_eV": -6.6, "upper_mark_eV": -0.3}, "La 4f": {"electrons_per_atom": 0.2, "centre_eV": -1.98, "lower_mark_eV": -5.7, "upper_mark_eV": -0.2}, "Ir 5d": {"electrons_per_atom": 8.2, "centre_eV": -2.63, "lower_mark_eV": -4.4, "upper_mark_eV": -1.1}, "Au 5d": {"electrons_per_atom": 9.5, "centre_eV": -5.56, "lower_mark_eV": -6.5, "upper_mark_eV": -4.3}, "Al 3p": {"electrons_per_atom": 2.2, "centre_eV": -3.1, "lower_mark_eV": -6.8, "upper_mark_eV": -0.4}}, "states_at_the_fermi_level_per_eV_per_atom": 0.52, "mean_states_per_eV_per_atom_in_ranges_from_the_fermi_level": {"−1.5 to 0 eV": 0.53, "−0.3 to 0 eV": 0.57, "0 to 0.3 eV": 0.52, "0 to 1.5 eV": 0.42}, "shares_at_the_fermi_level_percent": {"La 5d": 33, "Al 3p": 33, "Ir 5d": 13, "Au 5d": 6, "La 4f": 3, "the rest": 12}, "states_at_the_fermi_level_per_eV_per_atom_of_its_element": {"La 5d": 0.86, "La 4f": 0.074, "Ir 5d": 0.66, "Au 5d": 0.1, "Al 3p": 0.43}}, "structure": {"cell": {"a": 4.388, "c": 10.514}, "sites": [["La", "2g", 0, 0.5, 0.2469], ["Ir", "1a", 0, 0, 0], ["Au", "1b", 0.5, 0.5, 0], ["Au", "2g", 0, 0.5, 0.6341], ["Al", "1c", 0.5, 0.5, 0.5], ["Al", "1d", 0, 0, 0.5], ["Al", "2g", 0, 0.5, 0.8785]], "relaxed_in": "r²SCAN", "starting_structure": "a calculated one from the Alexandria database"}, "ground_state": {"method": "r²SCAN", "program": "our DFT code", "energy_above_hull_meV_per_atom": 45, "magnetic_order": "none"}, "notes_on_the_results": {"notes": ["Within 1.5 eV of the Fermi level the density of states, per eV and atom and averaged over about 0.1 eV, is highest (0.64) at −0.60 eV. Within 1.5 eV of the Fermi level it is lowest (0.34) at +1.25 eV."]}, "run_times": {"this_property": ["Our DFT code, r²SCAN single point with density of states (10 atoms, 256 k-points, 1,575-point k-mesh for the density of states): 25 s on 16 vCPUs (AMD EPYC)."]}}